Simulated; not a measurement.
{"about": "The threshold displacement energy is the least kinetic energy that one atom of a crystal has to be given for a defect to be left behind. It decides which ions and electrons damage the crystal in plasma etching, ion implantation and electron microscopy, and it depends strongly on the direction of the kick.", "case": "Al, bonded to 4 Sb, in AlSb (zinc blende structure), kicked in one direction (random direction 1, along [−1 1 0.2], 43° from pointing at a bonded neighbour)", "series": ["Displacing Al, bonded to 4 Sb, in AlSb (zinc blende structure), as the kick's direction (indexed in cubic axes) changes", "Displacing an atom A, bonded to 4 X, in crystals AX of the zinc blende structure, with the kick's direction fixed (random direction 1, along [−1 1 0.2], 43° from pointing at a bonded neighbour), as the crystal changes"], "method": "Born–Oppenheimer molecular dynamics in r²SCAN, in VASP (plane waves to 300 eV, the PAW files Al, Sb, one mean-value k-point, no spin, and Gaussian smearing of 0.1 eV), in a cell of 144 atoms at the lattice constants of r²SCAN. One atom of the relaxed crystal is given the kick, and our own velocity Verlet integrator moves the atoms on VASP's forces. Friction on the half of the atoms that lie farthest from the kick stands in for the rest of the crystal. A trajectory ends once every atom is back on a site of its own element, though not necessarily its first one, or once the damage has stopped changing. What is left is then relaxed, and counts as damage if an atom is still out of place and the cell lies over 0.5 eV above the perfect one. The kick is raised in strides of 20%, or more while no atom gets far, and the first stride that leaves damage is halved. Where an atom first went over 1.8 bonds and came back, at under two thirds of the threshold, the kicks 9.5% on either side are tried too.", "limits": "The nuclei are classical and start at rest, with no thermal or zero-point motion, which would blur the threshold. The electrons stay in their lowest state without spin, so excited states and doping play no part. The cell as a whole is neutral, though a vacancy and an interstitial in it can take opposite charges. Damage counts as lasting if it's still there at the end, however small the barrier to its healing, so much of it may not survive at room temperature. A stronger kick doesn't always leave more damage, and a narrow window of damage can be missed between the kicks that were tried, or below them.", "tests_of_the_method": "The cell's size, the friction and the rules for ending a trajectory were tested without DFT, on 180 thresholds in eight classical models of Si, diamond, SiC, GaN, CdTe, quartz and MgO, against longer runs in cells of about 4,000 atoms with no friction, and with the damage relaxed in both. Of the thresholds for any damage, 60% were the same and 86% within 20%, but 8% differed by over a factor of 1.5, and those for a vacancy and an interstitial did about as well. In the same models a search in steps of 9.5% found a lower window of damage in a tenth of the cases, a median 30% lower. The PAW files' errors at short range are from two free atoms' energy in r²SCAN, in VASP at 400 eV, less that with all electrons, in PySCF. Of 24 relaxed vacancy–interstitial pairs that were drawn at random (in Al2O3, AlN, GaAs, Ge, MgO, Si3N4, SiC, SiGe, SiO2), and run for 0.5 ps at about 250 K, 24 lasted. ", "lab_check": "In tetrahedral semiconductors this method passed its check against measurements. It sets r²SCAN's least threshold for a vacancy and an interstitial, over 10 to 16 directions, against one study's least threshold for each atom, as measured by irradiation with electrons: Si in Si, 10.4 against 12.9 eV (−19%, Loferski and Rappaport, Phys. Rev. 111, 432 (1958)); Ge in Ge, 9.52 against 14.5 eV (−34%, Loferski and Rappaport, Phys. Rev. 111, 432 (1958)); C in diamond, 31.1 against 35 eV (−11%, Phys. Rev. B 14, 3690 (1976)); C in SiC (3C), 18 against 21 eV (−14%, Limoge, C. R. Physique 9, 370 (2008)); As in GaAs, 10.4 against 10 eV (+4%, Barry et al., IEEE Trans. Nucl. Sci. 37, 1726 (1990)); P in InP, 10.4 against 8 eV (+30%, Massarani and Bourgoin, Phys. Rev. B 34, 2470 (1986)); Ga in GaN, 23.7 against 19 eV (+25%, IEEE Trans. Nucl. Sci. (2002)). The median error is 19%, against a pass mark of 25%. Of the 13 pairs whose measured values differ by a factor of 1.5 or more, 11 are in the right order, against a mark of 80%, and the error in their log ratios is 32% of those ratios' size, against a mark of 50%. Our rule for an empty site was changed after InP's first results had been seen. That is 7 of the 14 atoms that were planned, and the rest were left out for their cost and their little use in chips. Indium in InP wasn't among them, as its two measurements disagree (3 to 4 eV, and 6.7), but our 10.4 eV is at least 55% over both, and with 6.7 the pairs' order would just miss its mark. Our damage may be among any element and has to last only a picosecond or less, whereas a measurement is put down to one element, and sees only defects that last far longer.", "crystal_in_r²SCAN": {"name": "AlSb (zinc blende structure)", "axes_in_which_directions_are_indexed_Å": {"a": [6.181, 0.0, 0.0], "b": [0.0, 6.181, 0.0], "c": [0.0, 0.0, 6.181]}, "volume_per_atom_Å³": 29.52, "masses_Da": {"Al": 26.98, "Sb": 121.76}, "shortest_distance_between_the_supercell's_images_Å": 18.0, "the_struck_atom's_bonds_Å": {"Sb": [2.68, 2.68, 2.68, 2.68]}, "the_struck_atom's_Bader_charge": 1.7, "mean_Bader_charges": {"Al": 1.7, "Sb": -1.7}}, "direction": {"name": "random direction 1, along [−1 1 0.2], 43° from pointing at a bonded neighbour", "unit_vector": [-0.699, 0.702, 0.137], "atoms_near_its_line": [{"element": "Sb", "ahead_Å": 0.21, "aside_Å": 2.67}, {"element": "Sb", "ahead_Å": 0.22, "aside_Å": 2.67}, {"element": "Sb", "ahead_Å": 1.95, "aside_Å": 1.83}, {"element": "Al", "ahead_Å": 4.33, "aside_Å": 0.6}, {"element": "Sb", "ahead_Å": 4.54, "aside_Å": 2.38}, {"element": "Sb", "ahead_Å": 4.55, "aside_Å": 2.37}]}, "threshold_displacement_energy_in_r²SCAN": {"for_any_lasting_damage": {"eV": 9.52, "between_eV": [9.09, 9.95]}, "for_a_vacancy_and_an_interstitial": {"eV": 9.52, "between_eV": [9.09, 9.95]}, "about": "Each is the middle of the two kicks that it lies between. The second needs an empty site: one that is left over when as many sites as possible are each given an atom of their own, within 0.8 of their shortest bond, or 0.65 for an atom of another element that has a nearer site. The second is usually sought up to three times the first, or 153 eV. The first also counts switched bonds and swapped atoms, if they cost over 0.5 eV. Either counts damage among any of the crystal's elements, and not only the struck one."}, "kicks_tried_in_r²SCAN": [{"kick_eV": 6.91, "outcome": "no damage: the crystal healed", "farthest_move_of_the_struck_atom_Å": 3.34, "most_kinetic_energy_of_another_atom_eV": 2.1, "fs": 527, "steps": 138, "drift_in_energy_as_percent_of_the_kick": 1.1}, {"kick_eV": 8.29, "outcome": "no damage: the crystal healed", "farthest_move_of_the_struck_atom_Å": 4.14, "most_kinetic_energy_of_another_atom_eV": 0.8, "fs": 387, "steps": 109, "drift_in_energy_as_percent_of_the_kick": -0.4}, {"kick_eV": 9.09, "outcome": "no damage: the crystal healed", "farthest_move_of_the_struck_atom_Å": 5.69, "most_kinetic_energy_of_another_atom_eV": 0.7, "fs": 657, "steps": 160, "drift_in_energy_as_percent_of_the_kick": -0.2}, {"kick_eV": 9.95, "outcome": "damage (empty sites: 1 Al; atoms between sites or sharing one: 1 Al)", "farthest_move_of_the_struck_atom_Å": 5.88, "most_kinetic_energy_of_another_atom_eV": 0.8, "stored_energy_eV": 4.64, "fs": 803, "steps": 194, "drift_in_energy_as_percent_of_the_kick": 0.2}], "course_of_the_weakest_damaging_kick_in_r²SCAN": {"kick_eV": 9.95, "columns": ["fs", "the struck atom's distance from its site, Å", "its kinetic energy, eV", "the cell's potential energy, eV"], "rows": [[3.98, 0.33, 9.53, 0.42], [5.35, 0.45, 9.22, 0.73], [8.15, 0.67, 8.36, 1.58], [11.1, 0.89, 7.34, 2.57], [15.92, 1.22, 6.18, 3.53], [24.42, 1.73, 6.24, 2.98], [36.41, 2.44, 5.46, 3.63], [54.12, 3.37, 3.43, 5.56], [82.91, 4.41, 1.84, 6.44], [122.26, 5.65, 1.01, 6.94], [179.82, 5.23, 0.28, 8.22], [272.34, 4.56, 0.08, 7.67], [408.7, 5.09, 0.15, 6.53], [608.36, 5.27, 0.34, 6.98]], "highest_potential_energy": {"eV": 8.3, "as_percent_of_the_kick": 83, "fs": 174.9, "the_struck_atom's_distance_from_its_site_Å": 5.29}, "most_kinetic_energy_of_another_atom": {"element": "Sb", "eV": 0.77, "fs": 399.0}, "closest_approaches_Å": {"Al–Al": 2.57, "Al–Sb": 2.1, "Sb–Sb": 3.35}, "error_of_the_PAW_files_for_two_free_atoms_that_close_as_percent_of_the_kick": {"Al–Sb": 0.3}}, "what_it_leaves_in_r²SCAN": {"kick_eV": 9.95, "the_struck_atom_ends": "between sites, 5.2 Å from its start", "empty_sites": [{"element": "Al", "from_the_struck_atom's_site_Å": 0.0}], "atoms_out_of_place": 1, "those_atoms": [{"atom": "the struck Al (number 0)", "moved_Å": 5.23, "nearest_site": "Sb", "from_that_site_Å": 2.63, "from_the_nearest_empty_site_or_its_periodic_image_Å": 5.23, "neighbours_Å": [["Sb", 2.7], ["Sb", 2.7], ["Sb", 2.7], ["Sb", 2.75]]}], "atoms_that_took_a_like_atom's_site": 0, "stored_energy_eV": 4.64, "stored_as_percent_of_the_kick": 47}, "energies_by_method": {"about": "Single points in VASP, without spin, on the r²SCAN structures from the kick of 9.95 eV, each less the perfect cell's energy in the same method. They show how far the methods agree on the energies behind the threshold, and aren't thresholds themselves.", "potential_energy_of_its_highest_frame": {"r²SCAN": {"eV": 8.3}, "PBEsol": {"eV": 6.97, "percent_over_r²SCAN": -16.0}, "RPBE": {"eV": 7.2, "percent_over_r²SCAN": -13.3}, "HSE06": {"eV": 8.7, "percent_over_r²SCAN": 4.9}, "with_other_settings": {"r²SCAN on four k-points": {"eV": 8.28, "percent_over_r²SCAN": -0.2}, "r²SCAN at 500 eV, with the PAW files Al_GW, Sb_d_GW": {"eV": 8.31, "percent_over_r²SCAN": 0.1}}, "the_methods_agree_on_its_sign": true}, "energy_stored_in_the_relaxed_damage": {"r²SCAN": {"eV": 4.64}, "PBEsol": {"eV": 3.81, "percent_over_r²SCAN": -17.8}, "RPBE": {"eV": 3.88, "percent_over_r²SCAN": -16.4}, "HSE06": {"eV": 4.93, "percent_over_r²SCAN": 6.2}, "with_other_settings": {"r²SCAN on four k-points": {"eV": 4.66, "percent_over_r²SCAN": 0.4}, "r²SCAN at 500 eV, with the PAW files Al_GW, Sb_d_GW": {"eV": 4.65, "percent_over_r²SCAN": 0.2}}, "the_methods_agree_on_its_sign": true}, "spin": "In r²SCAN, a start from parallel moments on the atoms around the damage finds no lower state with spin."}, "projectiles_from_r²SCAN's_threshold_for_any_damage": {"about": "The least energy with which each could hand a free atom of this element 9.52 eV, in one head-on collision. These aren't a real ion's thresholds: it loses energy on its way in and pushes on several atoms at once, but in a compound can hand on more by way of another element's atom.", "ions_eV": {"H": 68.6, "He": 21.2, "B": 11.7, "F": 9.82, "Ar": 9.89, "As": 12.2, "Xe": 16.8}, "electron_keV": 106.0}, "structures": {"about": "Lengths are in Å, positions are Cartesian, and atoms are counted from 0.", "primitive_cell": {"symbols": ["Al", "Sb"], "cell": [[0.0, 3.0907, 3.0907], [3.0907, 0.0, 3.0907], [3.0907, 3.0907, 0.0]], "positions": [[0.0, 0.0, 0.0], [1.5453, 1.5453, 1.5453]]}, "struck_atom_of_the_primitive_cell": 0, "supercell_in_primitive_vectors": [[-5, 2, 2], [-2, 5, -1], [2, 1, -5]], "struck_atom_of_the_supercell": {"number": 0, "starts_at": [15.453, -12.363, -3.091]}, "supercell_after_the_kick_of_9.95_eV": {"symbols": ["Al", "Sb", "Al", "Sb", "Al", "Sb", "Al", "Sb", "Al", "Sb", "Al", "Sb", "Al", "Sb", "Al", "Sb", "Al", "Sb", "Al", "Sb", "Al", "Sb", "Al", "Sb", "Al", "Sb", "Al", "Sb", "Al", "Sb", "Al", "Sb", "Al", "Sb", "Al", "Sb", "Al", "Sb", "Al", "Sb", "Al", "Sb", "Al", "Sb", "Al", "Sb", "Al", "Sb", "Al", "Sb", "Al", "Sb", "Al", "Sb", "Al", "Sb", "Al", "Sb", "Al", "Sb", "Al", "Sb", "Al", "Sb", "Al", "Sb", "Al", "Sb", "Al", "Sb", "Al", "Sb", "Al", "Sb", "Al", "Sb", "Al", "Sb", "Al", "Sb", "Al", "Sb", "Al", "Sb", "Al", "Sb", "Al", "Sb", "Al", "Sb", "Al", "Sb", "Al", "Sb", "Al", "Sb", "Al", "Sb", "Al", "Sb", "Al", "Sb", "Al", "Sb", "Al", "Sb", "Al", "Sb", "Al", "Sb", "Al", "Sb", "Al", "Sb", "Al", "Sb", "Al", "Sb", "Al", "Sb", "Al", "Sb", "Al", "Sb", "Al", "Sb", "Al", "Sb", "Al", "Sb", "Al", "Sb", "Al", "Sb", "Al", "Sb", "Al", "Sb", "Al", "Sb", "Al", "Sb", "Al", "Sb"], "cell": [[12.3627, -9.272, -9.272], [12.3627, -9.272, 9.272], [-12.3627, -9.272, 9.272]], "positions": [[12.44, -9.35, -0.07], [16.81, -11.03, -1.75], [15.36, -15.4, -0.1], [17.01, -13.93, 1.46], [15.45, -18.54, 3.08], [17.0, -17.0, 4.62], [18.54, -15.44, 3.07], [20.08, -13.9, 4.62], [15.45, -21.64, 6.18], [16.98, -20.09, 7.73], [9.29, -9.27, -6.22], [10.81, -7.72, -4.65], [9.22, -12.49, -3.21], [10.83, -10.87, -1.6], [12.44, -9.35, -3.31], [13.96, -7.73, -1.6], [9.28, -15.49, 0.01], [10.81, -13.93, 1.56], [12.44, -12.58, -0.07], [13.96, -10.88, 1.55], [9.24, -18.56, 3.12], [10.81, -17.01, 4.64], [12.36, -15.49, 3.08], [13.9, -13.92, 4.63], [15.58, -12.49, 3.15], [17.02, -10.8, 4.63], [9.23, -21.63, 6.19], [10.8, -20.1, 7.73], [12.36, -18.55, 6.19], [13.9, -17.0, 7.73], [15.46, -15.47, 6.18], [17.0, -13.92, 7.72], [9.25, -24.7, 9.25], [10.81, -23.18, 10.81], [6.17, -9.28, -3.09], [7.72, -7.71, -1.57], [3.08, -15.47, 0.0], [4.64, -13.93, 1.55], [6.17, -12.37, -0.01], [7.72, -10.85, 1.55], [9.2, -9.32, -0.05], [10.84, -7.76, 1.52], [3.0, -18.64, 3.14], [4.65, -17.09, 4.62], [6.17, -15.48, 3.1], [7.72, -13.93, 4.65], [9.26, -12.39, 3.1], [10.81, -10.85, 4.65], [12.4, -9.32, 3.16], [13.93, -7.72, 4.65], [6.12, -18.63, 6.29], [7.72, -17.02, 7.72], [9.27, -15.47, 6.19], [10.82, -13.92, 7.73], [12.38, -12.37, 6.2], [13.91, -10.83, 7.74], [6.12, -21.54, 9.18], [7.72, -20.1, 10.8], [9.27, -18.54, 9.28], [10.83, -17.0, 10.82], [0.0, -12.36, 0.0], [1.54, -10.81, 1.55], [3.09, -9.26, 0.01], [4.62, -7.71, 1.56], [6.17, -6.19, 0.01], [7.72, -4.63, 1.53], [0.01, -15.46, 3.06], [1.54, -13.9, 4.62], [3.1, -12.35, 3.07], [4.64, -10.82, 4.63], [6.17, -9.27, 3.08], [7.72, -7.74, 4.64], [3.21, -15.4, 6.06], [4.64, -13.91, 7.74], [6.18, -12.36, 6.17], [7.71, -10.82, 7.73], [9.27, -9.28, 6.19], [10.81, -7.73, 7.73], [3.3, -18.62, 9.2], [4.65, -16.98, 10.83], [6.21, -15.46, 9.27], [7.74, -13.91, 10.82], [9.28, -12.36, 9.27], [10.83, -10.84, 10.81], [6.21, -18.54, 12.35], [7.75, -17.0, 13.91], [0.02, -6.16, 0.03], [1.56, -4.63, 1.59], [3.1, -3.11, 0.03], [4.63, -1.57, 1.58], [-3.09, -12.35, 3.08], [-1.54, -10.81, 4.63], [0.02, -9.25, 3.12], [1.55, -7.69, 4.65], [3.16, -6.11, 3.17], [4.49, -4.49, 4.79], [-3.1, -15.44, 6.15], [-1.56, -13.89, 7.7], [0.02, -12.34, 6.18], [1.55, -10.8, 7.73], [3.1, -9.24, 6.18], [4.64, -7.69, 7.71], [6.12, -6.1, 6.1], [7.69, -4.63, 7.72], [0.04, -15.38, 9.23], [1.56, -13.9, 10.83], [3.09, -12.35, 9.26], [4.64, -10.81, 10.81], [6.17, -9.24, 9.25], [7.72, -7.72, 10.81], [3.11, -15.45, 12.37], [4.65, -13.9, 13.92], [6.19, -12.36, 12.35], [7.74, -10.79, 13.9], [3.09, -18.56, 15.47], [4.64, -17.01, 17.0], [-0.01, 0.0, 0.0], [1.56, 1.52, 1.54], [-3.06, -6.18, 3.1], [-1.46, -4.65, 4.61], [0.08, -2.99, 3.14], [1.75, -1.76, 4.81], [-6.17, -12.36, 6.19], [-4.64, -10.81, 7.73], [-3.08, -9.27, 6.19], [-1.53, -7.72, 7.71], [0.09, -6.11, 6.28], [1.76, -4.45, 7.51], [-3.09, -12.36, 9.27], [-1.56, -10.81, 10.82], [-0.01, -9.26, 9.27], [1.56, -7.72, 10.8], [-3.16, -15.38, 12.43], [-1.53, -13.9, 13.92], [-0.01, -12.34, 12.36], [1.55, -10.82, 13.91], [-0.01, -15.46, 15.47], [1.55, -13.91, 17.0], [-6.18, -6.2, 6.17], [-4.63, -4.66, 7.74], [-6.21, -9.3, 9.3], [-4.65, -7.74, 10.82], [-6.25, -12.44, 12.44], [-4.68, -10.83, 13.92]]}}, "run_times": ["r²SCAN relaxation of the crystal's own cell in VASP (2 atoms): 74 s on 16 vCPUs (Intel Xeon).", "r²SCAN relaxation in VASP (144 atoms): 1,142 s on 32 vCPUs (AMD EPYC).", "a leg of a r²SCAN trajectory in VASP, 8 runs (144 atoms): 504 to 3,669 s each on 32 vCPUs (AMD EPYC, Intel Xeon).", "r²SCAN relaxation after a trajectory, in VASP (144 atoms): 408 s on 32 vCPUs (AMD EPYC).", "single points in VASP (r²SCAN, PBEsol, RPBE), 3 runs (144 atoms): 152 to 248 s each on 32 vCPUs (AMD EPYC, Intel Xeon).", "single point in VASP (r²SCAN), 7 runs (144 atoms): 272 to 1,394 s each on 32 vCPUs (AMD EPYC, Intel Xeon).", "single points in VASP (r²SCAN, HSE06), 3 runs (144 atoms): 1,514 to 2,586 s each on 32 vCPUs (AMD EPYC, Intel Xeon).", "r²SCAN single point in VASP, with Bader's charges by critic2 (144 atoms): 187 s on 32 vCPUs (AMD EPYC)."]}